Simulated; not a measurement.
{"formula": "AcPtGeO6", "space_group": "P312", "property": "band gap", "method": {"name": "HSE06, without phonons or spin–orbit coupling", "program": "dft", "known_error": "In our one test on a magnet of a 4d or 5d metal HSE06's gap was about 2 eV wider than the measured one, and in 44 magnetic insulators of 3d metals it missed by 0.7 eV on average."}, "notes": ["The least direct gap is taken within one spin.", "HSE06's band edges were sought on its k-mesh, at points where the ground state's bands lie at or near their edges, and where its own levels pointed to a narrower gap. So a place that symmetry doesn't fix is usually taken from those bands, and is only rough.", "HSE06 with spin–orbit coupling isn't set up here for magnets.", "Spin–orbit coupling, which is left out, may change this gap.", "Coordinates of k are in the reciprocal axes of the conventional cell.", "The remaining notes are on the crystal's structure and ground state.", "Without a U, r²SCAN can turn an insulating oxide or halide with moments into a metal.", "The magnetic orders were compared without spin–orbit coupling, which is strong on Pt, and can change which is lowest.", "r²SCAN can give a metal moments that are too large, or that the real one lacks, and can choose the wrong order."], "caution": "Some of these results are doubtful; see the notes after them.", "values": {"band_gap_eV": 0.9, "gap_type": "indirect, but nearly direct", "valence_top_at": "M", "conduction_bottom_at": "near k = (0.33, 0, 0)", "least_direct_gap_eV": 0.91, "least_direct_gap_at": "M", "band_gap_with_spin_orbit_eV": null, "sizes_of_the_largest_moments_within_atomic_spheres_μB": {"Pt": 0.35, "O": 0.19}}, "structure": {"cell": {"a": 5.137, "c": 5.398}, "sites": [["Pt", "1a", 0, 0, 0], ["Ac", "1d", "1/3", "2/3", 0.5], ["Ge", "1e", "2/3", "1/3", 0], ["O", "6l", 0.3445, 0.0488, 0.8008]], "relaxed_in": "r²SCAN", "starting_structure": "a calculated one from the Alexandria database"}, "ground_state": {"method": "r²SCAN", "program": "dft", "energy_above_hull_meV_per_atom": 59, "band_gap_eV": 0.0, "band_gap_with_spin_orbit_eV": 0.0, "magnetic_order": "ferromagnetic", "kind_of_order_is_decided_in_this_method": false}, "notes_on_the_results": {"notes": ["At their nearest, the two edges' k-points lie 0.24 Å⁻¹ apart.", "Both edges belong to the minority spin.", "HSE06 can hold up moments and open a false gap in a compound of a 4d or 5d metal that is really a metal, as many ruthenates and molybdates are.", "The structure was relaxed as a metal's, since r²SCAN leaves it no gap.", "The remaining notes are on the crystal's structure and ground state.", "The magnetic order is undecided, since the lowest states are too close to rank with confidence.", "A distortion to a lower symmetry strains the crystal by up to 1.4% and shifts atoms by up to 0.04 Å, which is averaged out in the structure that is given."]}, "run_times": {"this_property": ["HSE06 single point with band energies, 3 runs (9 atoms, 135 k-points, spin-polarised): from 87 s (bands at 5 k-points) to 2.2 min (bands at 11 k-points) on 16 vCPUs (Intel Xeon), summing to 5.5 min.", "PBEsol+U single point, 6 runs (9 atoms, 3×3×3 k-mesh, spin-polarised): 12 to 20 s each on 4 vCPUs (Intel Xeon), summing to 94 s.", "PBEsol+U search for the lowest filling of the orbitals (9 atoms, 3×3×3 k-mesh, spin-polarised, light settings): 18 s on 4 vCPUs (Intel Xeon).", "Together these used 96 vCPU-minutes."]}}